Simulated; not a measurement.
{"formula": "Ag2CuInSe4", "space_group": "I-42m", "property": "Bader charges", "method": {"name": "r²SCAN, with Bader's analysis of the density", "program": "our DFT code", "known_error": "In our tests on over 100 crystals, our DFT code's and VASP's mean charges of an element differed by 0.01 e in the median, and by about 0.3 e at most, in perchlorates, where our DFT code's match a calculation with all the electrons."}, "notes": ["A Bader charge is not an oxidation state: in a salt it's usually smaller, and in an alloy it also counts how the atoms share the space.", "Our own script averages the atoms' charges, and gives any maximum of the density on a bond between two like atoms of a non-metal or metalloid to those atoms.", "Electrons between the atoms, as in an electride, count as an atom's unless the density has a maximum there."], "structure": {"cell": {"a": 7.215, "c": 7.04}, "sites": [["Ag", "4d", 0, 0.5, 0.25], ["Cu", "2a", 0, 0, 0], ["In", "2b", 0, 0, 0.5], ["Se", "8i", 0.1761, 0.1761, 0.2287]], "relaxed_in": "r²SCAN", "starting_structure": "a calculated one from the Alexandria database"}, "values": {"mean_charges_e": {"Ag": 0.38, "Cu": 0.49, "In": 1.14, "Se": -0.6}, "mean_basin_volumes_Å3": {"Ag": 21.5, "Cu": 14.0, "In": 18.8, "Se": 26.9}}, "ground_state": {"method": "r²SCAN", "program": "our DFT code", "energy_above_hull_meV_per_atom": 96, "magnetic_order": "none"}, "run_times": {"this_property": ["Our DFT code, r²SCAN single point with Bader charges (8 atoms, 8×8×8 k-mesh): 32 s on 4 vCPUs (Intel Xeon)."]}}